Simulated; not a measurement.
{"formula": "LaAu2Ga2", "space_group": "I4/mmm", "property": "electric field gradients and quadrupole couplings", "method": {"name": "r²SCAN", "program": "dft", "known_error": "In our tests on 74 crystals, 83 quadrupole couplings of various elements lay typically 10% from the measured ones, and within 25% four times in five, though small ones can be far off."}, "notes": ["Spin–orbit coupling is left out, which can move the gradients at and beside Au. In our tests it moved some heavy elements' by next to nothing, and Bi's in Bi₂Se₃ by over half."], "caution": "Some of these results are doubtful; see the notes after them.", "values": {"sites": null}, "structure": {"cell": {"a": 4.415, "c": 10.823}, "sites": [["La", "2a", 0, 0, 0], ["Au", "4e", 0, 0, 0.3738], ["Ga", "4d", 0, 0.5, 0.25]], "relaxed_in": "r²SCAN", "starting_structure": "a calculated one from the Alexandria database"}, "ground_state": {"method": "r²SCAN", "program": "dft", "energy_above_hull_meV_per_atom": 32, "magnetic_order": "none"}, "notes_on_the_results": {"notes": ["The gradients are for atoms at rest. Vzz is the tensor's principal value of largest size, in 10²¹ V/m², and η its asymmetry. C_Q is the size of eQVzz/h, for ¹⁹⁷Au, which has spin 3/2 and Q = +547 mb (Stone, IAEA, INDC(NDS)-0833, 2021). None is given as a value, since a gradient at Au didn't settle.", "The gradient at Au didn't settle, since its Vzz of about −0.72 changes by 0.57 on a coarser mesh of k-points.", "Vzz at other sites: La +9.41, Ga −4.14.", "At another element's site that isn't called unsure, a coarser mesh of k-points may change the gradient by up to a quarter, or by 0.04 × 10²¹ V/m² where it is small.", "The remaining notes are on the crystal's structure and ground state.", "The crystal lies 32 meV per atom above another structure of this formula, one from Alexandria in space group P4/nmm."]}, "run_times": {"this_property": ["r²SCAN single point with electric field gradients, 2 runs (5 atoms, 800 eV cutoff): 99 s (1,728 k-points) and 2.0 min (4,000 k-points) on 4 vCPUs (Intel Xeon)."]}}